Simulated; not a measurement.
{"formula": "P4S6", "space_group": "P2_1/c", "property": "orbital make-up of the electronic states", "method": {"name": "r²SCAN+rVV10, with Löwdin's projections of the states", "program": "our DFT code", "known_error": "In our tests on 61 crystals, our DFT code and VASP agreed within 0.05 eV on a centre and 1 point on a share nine times in ten, but another choice of orbitals often changes a share by 10 to 60% of itself, and typically moves a centre by 0.1 eV, or by 0.3 for an early metal's d and 0.7 for a metal's p."}, "notes": ["Our DFT code projects the states on free atoms' orbitals, made orthogonal by Löwdin's method, and our own script averages over energy, so counts and shares are approximate.", "A shell's centre is the mean energy of the middle 80% of its filled states, over all its element's atoms, and its marks are the means around their 10% and 90% points. Its count includes its share of the bonds, so a formally empty shell has one too.", "Energies are from the valence-band top, and states are counted down to −17 eV. A shell may have gaps between its marks, so its centre is a mean and needn't be a level. Weight in a distant band can pull a mark far out, and the centre too.", "The shares of the highest filled and the lowest empty state are means over any states that are degenerate with them. Those within 0.3 eV can differ, since a flatter band nearby can outweigh that state.", "The rest of the states lies in shells that aren't named, such as most elements' outer s, or in no orbital, as between the atoms.", "The remaining notes are on the crystal's structure and ground state.", "In a crystal of molecules, the gap in r²SCAN+rVV10 was typically 35 to 45% narrower than by G₀W₀ in our tests."], "structure": {"cell": {"a": 6.992, "b": 11.993, "c": 11.524, "beta": 103.84}, "sites": [["P", "4e", 0.1704, 0.0466, 0.257], ["P", "4e", 0.2321, 0.1117, 0.8532], ["P", "4e", 0.2691, 0.5624, 0.4445], ["P", "4e", 0.2805, 0.582, 0.1603], ["S", "4e", 0.0239, 0.107, 0.3898], ["S", "4e", 0.0253, 0.1245, 0.0962], ["S", "4e", 0.076, 0.6184, 0.7179], ["S", "4e", 0.3478, 0.0872, 0.7007], ["S", "4e", 0.3865, 0.6427, 0.0341], ["S", "4e", 0.4036, 0.6541, 0.3287]], "relaxed_in": "r²SCAN+rVV10", "starting_structure": "a calculated one from the Materials Project"}, "values": {"filled_shells": {"P 3p": {"electrons_per_atom": 3.0, "centre_eV": null, "lower_mark_eV": null, "upper_mark_eV": -1.1}, "S 3p": {"electrons_per_atom": 4.4, "centre_eV": -3.07, "lower_mark_eV": -7.7, "upper_mark_eV": -0.8}}, "shares_within_0.3_eV_of_the_valence_band_top_percent": {"S 3p": 53, "P 3p": 38, "the rest": 8}, "shares_within_0.3_eV_of_the_conduction_band_bottom_percent": {"S 3p": 38, "P 3p": 33, "the rest": 28}, "shares_of_the_highest_filled_state_percent": {"S 3p": 51, "P 3p": 40, "the rest": 9}, "shares_of_the_lowest_empty_state_percent": {"S 3p": 38, "P 3p": 36, "the rest": 25}}, "ground_state": {"method": "r²SCAN+rVV10", "program": "our DFT code", "energy_above_hull_meV_per_atom": 10, "magnetic_order": "none"}, "notes_on_the_results": {"notes": ["Part of P 3p lies far down, among the s bands, which pull its lower mark down to −13.3 eV, and can pull its centre too, which comes out at −5.19 eV, so neither is given as a value."]}, "run_times": {"this_property": ["Our DFT code, r²SCAN+rVV10 single point with density of states (40 atoms, 36 k-points, 200-point k-mesh for the density of states): 1.9 min on 16 vCPUs (Intel Xeon)."]}}